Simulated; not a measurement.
{"title": "Selective deposition: a molecule's loss from a full layer of BuSH [butanethiol] on bare cubic TaN(100), distorted, by H₂O [water]", "notation": "A star marks what is bound to the surface. Where an atom or a bond is called the face's, it may be the layer's.", "scope": "Only a few sorts of loss were searched, and “the by-product” is whatever leaves the layer. The co-reactant has to react within the layer. Any that splits elsewhere on the metal and diffuses in is left out. No other isomer of what leaves was searched.", "series": [{"series": "Selective deposition: a molecule's loss from a layer of BuSH [butanethiol] on each surface, by H₂O [water]", "what_changes": "the surface"}, {"series": "Selective deposition: a molecule's loss from a layer of each inhibitor on bare cubic TaN(100), distorted, by H₂O [water]", "what_changes": "the inhibitor"}, {"series": "Selective deposition: a molecule's loss from a layer of BuSH [butanethiol] on bare cubic TaN(100), distorted, by each co-reactant", "what_changes": "the co-reactant"}], "method": {"slab": "The slab was cut from the bulk crystal, with 3 atomic layers. The lowest is held at the bulk's places. The best arrangements from annealing with the learned potential PET-MAD-S were at most 0.01 eV lower in DFT. It carries a layer of C₄H₉S from BuSH, held by S–Ta bonds (BuSH → C₄H₉S* + ½ H₂), with 8 in the cell, or 5.2 per nm². Learned potentials proposed that packing, and it's full by our own criterion. For each sort of loss up to three molecules were tried, from the half that the potential finds better held (or the nearest pairs, for a disulfide), and the easiest is given. A weaker one may go sooner, and the last ones later. For this record DFT relaxed all but the 32 held atoms of the slab's 208 (Ta₄₈C₃₂H₇₂N₄₈S₈), in a periodic cell of 12.41 by 12.41 Å at 90° (1.54 nm²) that is 27.5 Å high.", "dft": "Plane-wave PAW DFT, with a cutoff of 540 eV (around which the plane waves fade out), a 3×3 mesh of k-points centred on Γ, Gaussian smearing of 0.2 eV and a dipole correction. Each gas is one molecule in a box, at the same cutoff. Structures were converged on r²SCAN+rVV10's own forces, to 0.03 eV/Å unless a doubt says otherwise, by our optimiser, in which a learned potential only chooses the next point. Each energy is then a single point with a search for lower electronic states, magnetic ones included. The values in optB88-vdW, rev-vdW-DF2 and RPBE are such single points on r²SCAN+rVV10's structures, and not those methods' own minima or saddles. RPBE has no dispersion term, so can put a state that dispersion binds, as it does a large adsorbed molecule, far too high.", "search_for_poses": "The bound state is the lowest unreacted one that the searches for reactions met, so only places near the reacting sites were tried.", "search_for_reactions": "The sorts of reaction were chosen by rule, from the molecule's groups and the face's sites. Each was searched with the potential PET-MAD (PET-MAD-S 1.6, learned from r²SCAN without spin), with D3(BJ) added, from many docked starts at a few sites of each kind, by climbing from half-made bonds and by driving them. It would flatten this face, so its forces on the face's atoms were shifted to vanish at DFT's structure. DFT followed the likeliest paths of the likeliest sorts, going by their tops and by how firmly their products are held. A product is its own path's, where one was joined, and a lower one may lie at another site. No barrier was searched for between the gas, the bound state and a path's own start. A lower path, or another reaction altogether, may exist.", "warnings": "The optimiser's points go through the program's interface for dynamics, which can warn of a trajectory's energy whenever the search jumps to an unrelated structure. A real change of electronic state at a given structure shows against its single point, and is then listed as a doubt.", "states": "All of these are r²SCAN+rVV10's, unless a key names another method. An atom's number is its place in the cell, and a bonded neighbour is any atom within about 1.3 times the sum of the covalent radii, which at a saddle can be a mere contact. An imaginary wavenumber is from DFT's curvature along a direction that the optimiser's model gave, so its size is a lower limit. Atoms' moments are Hirshfeld's. Where a molecule has no bound empty level, its LUMO is a state of its box. A d band's centre is taken from 10 eV below the Fermi level to 5 eV above. The dipole is the whole cell's, and is positive where its positive end is on top. Positions are those of the molecule and the atoms that hold it, with the vacuum along +z."}, "known_errors": ["This method's transition states missed our check against measurements: r²SCAN+rVV10 put 18 of 19, mostly of small molecules on silicon and metals, lower against the gas than experiments do, and was off by 0.38 eV on average (76% of their mean size, or 3.7 decades in a rate at 250 °C), and rev-vdW-DF2 by 0.30 eV (59%). A second check judged r²SCAN+rVV10's mean errors by pass marks that we fixed beforehand. Its measurements are mostly of small molecules, and its desorptions mostly of weakly bound ones, near 200 K. The 55 free-energy barriers to desorption from metals were 22% off, mostly too high, which passes, but is no better than guessing one value for all (rev-vdW-DF2 was 30% off, mostly too low, and misses). Without Au and Ag r²SCAN+rVV10's error is 32%, which would miss. The 31 on bare oxides and graphite were 18% off, which passes (rev-vdW-DF2 was 29% off, and misses). The 20 prefactors of desorption were 1.5 decades off, mostly too high, which only just passes, but is no better than guessing one value for all. The 16 free-energy barriers to a first reaction on metals were 26% off, mostly too low, which misses (rev-vdW-DF2 was 26% off, mostly too low, and misses). The 14 free-energy barriers to a layer's decomposition on metals were 51% off, mostly too high, which misses, and is no better than guessing one value for all (rev-vdW-DF2 was 50% off, and misses). The worst was four times too high, in a perfect layer that left its fragments no free site, and 3 more layers gave no value. The 10 chances that a precursor reacts at a collision were 4.2 decades off, too high in 8, which misses, and is no better than guessing one value for all (rev-vdW-DF2 was 4.0 decades off, too high in 8, and misses). About half of those references are our estimates from the dose that saturates a face, whereas the calculation is for its best site. The 12 chances that H₂ or CH₄ reacts at a collision with a metal were 1.6 decades off, too high in 12, which passes (rev-vdW-DF2 was 1.0 decades off, too high in 10, and passes). The 43 full layers' densities were 27% off, which misses. On metals the outcome was right for 42 of 43 molecules that react on heating, and 18 of 27 that leave whole, which misses. Another 5 of its slowest cases hadn't ended. No rate was checked for a precursor of Mo, Ru or Hf, on a native oxide, or for any precursor on a layer.", "Outside the rates, energies are electronic ones, extrapolated to no smearing, with no zero-point, thermal or entropy terms and no spin–orbit coupling. They hold for this slab and coverage, and the slab's size wasn't varied for this case.", "The layer is one small, perfect patch, and its neighbours' rearranging adds noise to every energy. A molecule beside a gap, a step or an earlier loss may go much sooner. One that has made further bonds to the face or to its neighbours, which this layer leaves out, may go much later.", "These are calculated steps on ideal slabs, and no forecast of whether or where a film grows, even where the methods agree. A rule that we built on such steps called 22 of 50 published cases of selective deposition rightly (44%), where always saying “no selectivity” gets 25.", "The TaN(100) slab isn't in its lowest form. The values here count from the slab as it was prepared, unless they say otherwise. We didn't test whether a state has taken a lower form.", "Our TaN(100) has only three planes, which may be too few. "], "doubts": ["Real cubic TaN has vacancies. This perfect, thin slab distorts, which lifts one top N in four and lowers the energy by about 0.17 eV for each top Ta. That pattern is this cell's, not a measured one, and an adsorbate can change it.", "Some of these results are doubtful; see the notes after them."], "binding": {"value": {"quantity": "adsorption energy, which is negative where it binds. With its sign turned it's the barrier to desorption, if none lies in the way of adsorption", "eV": {"r²SCAN+rVV10": -0.01, "optB88-vdW": 0.15, "rev-vdW-DF2": 0.19, "RPBE": 0.98}, "agreement": "The slab's 3 methods with dispersion lie on both sides of zero, and span 0.20 eV."}, "held_by": "1 bond between its O and the face's Ta and 2 hydrogen bonds between its H and the face's S", "shortest_distances_Å": {"its O to the face's Ta": 2.22, "its H to the face's S": 1.92}, "its_most_stretched_bond": "O–H, by 5%", "states": {"the surface alone": {"bonded_neighbours_Å": {"Ta66": "N81 2.13, N94 2.20, N93 2.21, N50 2.26, N82 2.28, S199 2.61", "S129": "C128 1.82, Ta69 2.59, Ta65 2.61"}, "bader_charges_e": {"Ta66": 1.96, "S129": -0.54}, "work_function_eV": 3.38, "d_band_centres_from_the_fermi_level_eV": {"Ta66": 0.03}, "dipole_e_Å": -0.04}, "the free molecule": {"bonded_neighbours_Å": {"O209": "H210 0.96, H211 0.96", "H211": "O209 0.96"}, "bader_charges_e": {"O209": -1.13, "H211": 0.57}, "homo_lumo_gap_eV": {"r²SCAN+rVV10": 7.22}}, "the bound molecule": {"bonded_neighbours_Å": {"Ta66": "N82 2.11, N94 2.20, N81 2.27, N93 2.29, N50 2.32, O209 2.22, S199 2.71", "S129": "C128 1.82, Ta69 2.63, Ta65 2.65", "O209": "H210 0.97, H211 1.01, Ta66 2.22", "H211": "O209 1.01"}, "bader_charges_e": {"Ta66": 2.22, "S129": -0.59, "O209": -1.23, "H211": 0.59, "sum over the atoms from the gas": -0.03}, "moments_muB": {"cell": 0.5, "Ta66": 0.04, "S129": 0.0, "O209": 0.0, "H211": 0.0}, "work_function_eV": 3.1, "dipole_e_Å": 0.22}}, "vibrations": {"method": "r²SCAN+rVV10, harmonic, with imaginary wavenumbers written as negative", "moving_atoms": "H3O", "zero_point_energy_less_the_reactants_eV": 0.11, "wavenumbers_per_cm": [3718, 3018, 2821, 1572, 1196, 1106, 843, 607, 475, 361, 289, 263]}, "positions_Å": "N50 4.81 7.77 8.30; Ta65 4.81 4.63 10.30; Ta66 4.68 7.89 10.62; Ta69 7.64 4.56 10.31; N81 6.27 6.29 10.29; N82 6.35 9.18 10.50; N93 3.18 6.18 10.33; N94 3.15 9.44 10.33; C128 6.19 3.37 13.70; S129 6.24 4.76 12.53; S199 2.81 8.07 12.57; O209 5.66 7.58 12.59; H210 5.12 7.96 13.29; H211 5.87 6.62 12.82"}, "notes_on_the_results": {"doubts": ["The single point of the bound molecule has a force of 0.17 eV/Å, where the run that made its structure had 0.03. That run had no spin, and the single point has moments."]}, "run_times": ["r²SCAN+rVV10 relaxation, with the learned potential PET-MAD choosing the steps, 6 runs (196 to 211 atoms): 605 to 8,741 s each on 32 vCPUs (AMD EPYC, Intel Xeon).", "r²SCAN+rVV10 single point, with a search for lower electronic states, 6 runs (196 to 211 atoms): 1,126 to 3,365 s each on 32 vCPUs (AMD EPYC, Intel Xeon).", "r²SCAN+rVV10 relaxation of a molecule in the DFT code, with the learned potential PET-MAD choosing the steps, 2 runs (3 to 15 atoms): 14 to 44 s each on 8 vCPUs (AMD EPYC, Intel Xeon).", "r²SCAN+rVV10 single point of a molecule in the DFT code, with a search for lower electronic states, 2 runs (3 to 15 atoms): 15 to 60 s each on 8 vCPUs (AMD EPYC, Intel Xeon).", "search for the step's paths with the learned potential PET-MAD and D3(BJ) (211 atoms): 4,398 s on 32 vCPUs (AMD EPYC).", "r²SCAN+rVV10 search for saddles and their ends in the DFT code, with the learned potential PET-MAD choosing the steps (211 atoms): 42,545 s on 32 vCPUs (AMD EPYC).", "search for the lowest product with the learned potential PET-MAD and D3(BJ) (211 atoms): 432 s on 32 vCPUs (AMD EPYC).", "r²SCAN+rVV10 search near a path's top in the DFT code, with the learned potential PET-MAD choosing the steps (211 atoms): 1,153 s on 32 vCPUs (AMD EPYC).", "rev-vdW-DF2 single point, with a search for lower electronic states, 4 runs (196 to 211 atoms): 593 to 1,397 s each on 32 vCPUs (AMD EPYC, Intel Xeon).", "optB88-vdW single point, with a search for lower electronic states, 4 runs (196 to 211 atoms): 503 to 1,935 s each on 32 vCPUs (AMD EPYC, Intel Xeon).", "RPBE single point, with a search for lower electronic states, 4 runs (196 to 211 atoms): 1,060 to 2,060 s each on 32 vCPUs (Intel Xeon).", "anneals by molecular dynamics, and relaxations with a learned potential, and not DFT (196 atoms): 22 s on one shared H100.", "rev-vdW-DF2 single point of a molecule in the DFT code, with a search for lower electronic states, 2 runs (3 to 15 atoms): 9 to 45 s each on 8 vCPUs (AMD EPYC, Intel Xeon).", "optB88-vdW single point of a molecule in the DFT code, with a search for lower electronic states, 2 runs (3 to 15 atoms): 16 to 45 s each on 8 vCPUs (AMD EPYC, Intel Xeon).", "RPBE single point of a molecule in the DFT code, with a search for lower electronic states, 2 runs (3 to 15 atoms): 6 to 31 s each on 8 vCPUs (AMD EPYC, Intel Xeon).", "r²SCAN+rVV10 force constants by finite differences in the DFT code, 4 runs (196 to 211 atoms): 704 to 6,374 s each on 32 vCPUs (AMD EPYC, Intel Xeon).", "r²SCAN+rVV10 force constants by finite differences in the DFT code, 2 runs (3 to 15 atoms): 57 to 399 s each on 8 vCPUs (AMD EPYC)."]}